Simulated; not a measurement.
{"formula": "IrSb3", "space_group": "Im-3", "property": "sound speeds, the Debye temperature, and rough estimates of the thermal conductivity", "method": {"name": "Christoffel's equation for sound, starting from the crystal as relaxed in revPBE+D3", "program": "dft", "run_in": "revPBE+D3", "by_quantity": ["Debye temperature, longitudinal speed of sound, transverse speed of sound: revPBE+D3, from the elastic constants"], "in_general": "The elastic constants, from strained cells in the ground state's own method, give the speeds and the Debye temperature. Cahill's model gives the conductivity of a glass, and Slack's formula a rough one for the crystal, with no scattering calculated and the anharmonicity guessed from Poisson's ratio. In our test on 51 measured crystals, with r²SCAN's elastic constants, Slack's was typically off by a factor of 2.6, either way. The ground state's own program gives the stresses. Our own scripts fit the elastic constants to them, and apply the published formulas."}, "structure": {"cell": {"a": 9.245}, "sites": [["Ir", "8c", 0.25, 0.25, 0.25], ["Sb", "24g", 0, 0.1531, 0.3406]], "relaxed_in": "revPBE+D3", "starting_structure": "a measured one from the Crystallography Open Database"}, "values": {"longitudinal_sound_speed_of_a_polycrystal_in_km/s": 4.59, "shear_sound_speed_of_a_polycrystal_in_km/s": 2.62, "Debye_mean_of_the_sound_speeds_in_km/s": 2.9, "highest_sound_speed_in_any_direction_in_km/s": 4.84, "lowest_sound_speed_in_any_direction_in_km/s": 2.43, "acoustic_impedance_of_a_polycrystal_in_MRayl": 43.1, "Debye_temperature_from_the_elastic_constants_in_K": 297, "least_lattice_thermal_conductivity_at_300_K_by_Cahill's_model_in_W/(m_K)": 0.61, "lattice_thermal_conductivity_at_300_K_by_Slack's_formula_in_W/(m_K)": 7.4}, "notes_on_the_results": {"notes": ["Sound, from the elastic constants by the DFT code's revPBE+D3: in a polycrystal 4.59 km/s lengthwise and 2.62 in shear, from a bulk modulus of 112 GPa, a shear modulus of 64.3 GPa and a density of 9.37 g/cm³. Its acoustic impedance is 43.1 MRayl.", "The three waves' speeds in km/s are 4.84, 2.43 and 2.43 along a. Over all directions they range from 2.43 to 4.84.", "Debye temperature: 297 K, from a mean speed of 2.90 km/s, which is over the single crystal's directions and weights the slowest waves most.", "Cahill's model gives 0.61 W/(m K) at 300 K for the conductivity that its lattice would have as a glass, which is roughly the least that it could have.", "Slack's formula gives 7.4 W/(m K) at 300 K, for 16 atoms in the primitive cell and a Grüneisen parameter of 1.55, which is only guessed from Poisson's ratio, 0.26. No scattering of phonons was calculated."]}, "run_times": {"this_calculation": ["revPBE+D3 relaxation in a fixed cell for the elastic constants, 2 runs (16 atoms, 9×9×9 k-mesh, 5 steps): 3.5 to 7.1 min each on 16 vCPUs (Intel Xeon)."]}}